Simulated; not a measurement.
{"formula": "Pt2BiTe", "space_group": "P-3m1", "property": "orbital make-up of the electronic states", "method": {"name": "r²SCAN+rVV10, with Löwdin's projections of the states", "program": "our DFT code", "known_error": "In our tests on 61 crystals, our DFT code and VASP agreed within 0.05 eV on a centre and 1 point on a share nine times in ten, but another choice of orbitals often changes a share by 10 to 60% of itself, and typically moves a centre by 0.1 eV, or by 0.3 for an early metal's d and 0.7 for a metal's p."}, "notes": ["Our DFT code projects the states on free atoms' orbitals, made orthogonal by Löwdin's method, and our own script averages over energy, so counts and shares are approximate.", "A shell's centre is the mean energy of the middle 80% of its filled states, over all its element's atoms, and its marks are the means around their 10% and 90% points. Its count includes its share of the bonds, so a formally empty shell has one too.", "Energies are from the Fermi level, and states are counted down to −12 eV, or −17 for Bi 6s, Bi 6p, Te 5s and Te 5p. A shell may have gaps between its marks, so its centre is a mean and needn't be a level. Weight in a distant band can pull a mark far out, and the centre too.", "Densities of states are of both spins, and are converged to about 5%, except beside narrow peaks and in dips. Those at the Fermi level are averaged over about 0.1 eV, so beside a steep edge they take in its tail.", "The rest of the states lies in shells that aren't named, such as most elements' outer s, or in no orbital, as between the atoms. Most metals' empty p shells aren't projected on, so their neighbours' counts and shares take in part of that weight.", "These states are calculated without spin–orbit coupling, which would split Bi 6p, Pt 5d and Te 5p."], "values": {"filled_shells": {"Pt 5d": {"electrons_per_atom": 9.0, "centre_eV": -3.29, "lower_mark_eV": -5.2, "upper_mark_eV": -1.2}, "Bi 6s": {"electrons_per_atom": 1.8, "centre_eV": -11.21, "lower_mark_eV": -12.6, "upper_mark_eV": -4.2}, "Bi 6p": {"electrons_per_atom": 3.0, "centre_eV": -3.99, "lower_mark_eV": -6.4, "upper_mark_eV": -0.9}, "Te 5s": {"electrons_per_atom": 1.9, "centre_eV": -11.64, "lower_mark_eV": -12.7, "upper_mark_eV": -6.6}, "Te 5p": {"electrons_per_atom": 4.1, "centre_eV": -3.36, "lower_mark_eV": -5.8, "upper_mark_eV": -0.5}}, "states_at_the_fermi_level_per_eV_per_atom": 0.47, "mean_states_per_eV_per_atom_in_ranges_from_the_fermi_level": {"−1.5 to 0 eV": 0.72, "−0.3 to 0 eV": 0.52, "0 to 0.3 eV": 0.45, "0 to 1.5 eV": 0.38}, "shares_at_the_fermi_level_percent": {"Te 5p": 38, "Pt 5d": 34, "Bi 6p": 15, "Bi 6s": 2, "Te 5s": 1, "the rest": 10}, "states_at_the_fermi_level_per_eV_per_atom_of_its_element": {"Pt 5d": 0.32, "Bi 6s": 0.036, "Bi 6p": 0.28, "Te 5s": 0.015, "Te 5p": 0.7}}, "structure": {"cell": {"a": 4.095, "c": 12.934}, "sites": [["Pt", "2d", "1/3", "2/3", 0.0523], ["Pt", "2d", "1/3", "2/3", 0.2826], ["Bi", "2c", 0, 0, 0.1574], ["Te", "2d", "1/3", "2/3", 0.6214]], "relaxed_in": "r²SCAN+rVV10", "starting_structure": "a calculated one from the Alexandria database"}, "ground_state": {"method": "r²SCAN+rVV10", "program": "our DFT code", "energy_above_hull_meV_per_atom": 91, "magnetic_order": "none"}, "notes_on_the_results": {"notes": ["Within 1.5 eV of the Fermi level the density of states, per eV and atom and averaged over about 0.1 eV, is highest (1.06) at the lower end of that range. Within 1.5 eV of the Fermi level it is lowest (0.28) at +1.25 eV."]}, "run_times": {"this_property": ["Our DFT code, r²SCAN+rVV10 single point with density of states (8 atoms, 300 k-points, 1,805-point k-mesh for the density of states): 49 s on 16 vCPUs (Intel Xeon)."]}}